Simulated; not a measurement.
{"formula": "PbGaF5", "space_group": "I4/m", "property": "refractive index and optical absorption", "method": {"name": "r²SCAN by independent particles, moved to HSE06's gap, without excitons, local fields, phonons or spin–orbit coupling", "program": "dft", "known_error": "In our tests on 54 crystals with direct gaps over 1.2 eV, it missed the refractive index measured below the gap by 3% on average, while Abbe numbers were about a quarter too high, and absorption near the edge was often only half the measured."}, "notes": ["If p, d or f levels of Pb form a band edge, spin–orbit coupling mixes them, which can brighten a weak or forbidden transition, though not one that parity forbids, and can shrink the spread between polarisations.", "The onsets share the error of HSE06's gap. In our tests on ten halides of Tl or Pb, HSE06 without spin–orbit coupling missed the measured gap by 0.3 eV on average, either way.", "In our tests on five halides of Tl or Pb, HSE06's gap with the coupling was 0.4 to 1.0 eV narrower than the measured one.", "The remaining notes are on the crystal's structure and ground state.", "Without spin–orbit coupling, the gap in r²SCAN of a halide of Tl or Pb is typically about 10% too narrow.", "With spin–orbit coupling a gap in r²SCAN is usually too narrow, so it needn't be nearer the real one than the gap without."], "caution": "Some of these results are doubtful; see the notes after them.", "structure": {"cell": {"a": 14.483, "c": 7.401}, "sites": [["Pb", "8h", 0.0485, 0.2249, 0], ["Pb", "8h", 0.2598, 0.429, 0], ["Ga", "4c", 0, 0.5, 0], ["Ga", "4e", 0, 0, 0.2518], ["Ga", "8h", 0.1839, 0.6658, 0], ["F", "2a", 0, 0, 0], ["F", "2b", 0, 0, 0.5], ["F", "4d", 0, 0.5, 0.25], ["F", "8h", 0.0633, 0.3852, 0], ["F", "8h", 0.12, 0.5471, 0], ["F", "8h", 0.2278, 0.2583, 0], ["F", "16i", 0.0451, 0.8787, 0.2465], ["F", "16i", 0.0974, 0.7078, 0.1729], ["F", "16i", 0.1063, 0.2423, 0.3249]], "relaxed_in": "r²SCAN", "starting_structure": "a calculated one from the Materials Cloud three-dimensional crystals database, as copied in the data set Massive Atomic Diversity"}, "values": {"refractive_index_at_long_wavelengths": 1.64, "electronic_permittivity": 2.69, "refractive_index_at_589_nm": 1.66, "refractive_index_at_589_nm_by_polarisation": {"across c": 1.66, "along c": 1.67}, "birefringence_at_long_wavelengths": 0.012, "birefringence_at_589_nm": 0.012, "abbe_number": 50, "onset_of_direct_absorption_at_1_per_μm_eV": 6.71, "onset_above_band_gap_eV": 0.34, "onset_of_direct_absorption_at_10_per_μm_eV": 7.01, "direct_absorption_at_589_nm_per_μm": 0, "efficiency_of_an_ideal_solar_cell_0.5_μm_thick_by_direct_absorption_percent": 0.0}, "ground_state": {"method": "r²SCAN", "program": "dft", "energy_above_hull_meV_per_atom": 11, "magnetic_order": "none"}, "notes_on_the_results": {"notes": ["Every transition is moved up by 0.97 eV, which makes the least direct gap 6.58 eV, as in HSE06. The band gap in HSE06 is 6.37 eV, and without phonons nothing is absorbed between the two.", "The transition across r²SCAN's least direct gap, at Γ, is weak: its Kane energy 2|p|²/m is 0.30 eV, as a mean over polarisations (0.44 across c and 0.00 along c). That is summed over the 2 transitions within about 0.03 eV of the lowest. The first transition at that point whose mean Kane energy is 1 eV or more lies 0.33 eV higher.", "Some polarisation reaches 1 per μm at 6.68 eV, and at 6.87 eV all of them do, a spread of 0.19 eV. By axis, it is first reached at 6.68 eV across c and 6.87 eV along c.", "Up to 14 eV, the mean ε₂, smoothed by 0.1 eV, has a peak of 4.0 at 8.9 eV.", "Spin–orbit coupling, which is left out, narrows the least direct gap by 0.41 eV, and may move the onsets by as much.", "The remaining notes are on the crystal's structure and ground state.", "The crystal lies 11 meV per atom above another structure of this formula, one built by analogy with a form of BaGaF₅, in space group P2_12_12_1.", "The ground state's band edges weren't searched for again with spin–orbit coupling, so its gap with that may be too wide."]}, "run_times": {"this_property": ["HSE06 single point with band energies (56 atoms, 3×3×3 k-mesh, bands at 1 k-point): 85 s on 32 vCPUs (Intel Xeon).", "r²SCAN single point with independent-particle optics (56 atoms, 24 k-points, 425 bands, k·p interpolation between the k-points): 57 s on 16 vCPUs (AMD EPYC).", "r²SCAN single point with independent-particle optics (56 atoms, 24 k-points, 1 k-point for the optics, 114 empty bands): 25 s on 16 vCPUs (AMD EPYC).", "Together these used 67 vCPU-minutes."]}}